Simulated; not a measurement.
{"formula": "Na4(O2)3", "space_group": "Cc", "property": "magnetic ground state among collinear orders", "method": {"name": "r²SCAN", "program": "dft", "known_error": "On oxides and halides that come out as metals without a U in our tests, it told rightly whether a magnet has a net moment or is an antiferromagnet in 25 of 44, and gave moments to 32 of 38 that have no magnetic order. Its competing phases and elements may have used any of our builds. Put on one zero, their energies agreed within 0.13 meV per atom in nine of ten, but about one magnetic run in fifty ended in another state."}, "notes": ["The formula unit of a net moment is Na₂O₃.", "The moments are spins alone, and a site's is that within a sphere whose radius is about 0.4 of its atom's shortest bond.", "A label such as O5 counts that element's sites, in the structure's order.", "The crystal's structure is within 0.1 Å of space group R3c.", "r²SCAN can give a metal moments that are too large, or that the real one lacks, and can choose the wrong order."], "caution": "Some of these results are doubtful; see the notes after them.", "values": {"magnetic_order": "ferromagnetic", "kind_of_order_is_decided_in_this_method": false, "net_moment_μB_per_formula_unit": 1.0, "magnetisation_T": 0.2, "site_moments_μB": {"O5": 0.2, "O6": 0.26, "O1": 0.25, "O2": 0.22, "O4": 0.2, "O3": 0.26}, "spin_polarisation_at_fermi_level_percent": -100, "whole_band_gap_of_the_insulating_spin_eV": 5.08, "list_of_orders_from_another_structure_or_filling": [{"order": "spins opposed in 1/3 of the O–O pairs at 2.96 Å and 1/3 at 3.93 Å", "energy_meV_per_magnetic_atom": -2.1}, {"order": "parallel spins", "energy_meV_per_magnetic_atom": 0}, {"order": "spins opposed in half of the O–O pairs at 2.96 Å and all at 3.93 Å", "energy_meV_per_magnetic_atom": 1.6}, {"order": "spins opposed in half of the O–O pairs at 2.96 Å and half at 3.93 Å", "energy_meV_per_magnetic_atom": 4.7}]}, "structure": {"cell": {"a": 7.783, "b": 11.274, "c": 6.413, "beta": 123.13}, "sites": [["Na", "4a", 0, 0.0005, 0], ["Na", "4a", 0.037, 0.4456, 0.3623], ["Na", "4a", 0.1544, 0.2604, 0.7746], ["Na", "4a", 0.3161, 0.2063, 0.3817], ["O", "4a", 0.1671, 0.376, 0.0999], ["O", "4a", 0.2751, 0.0049, 0.4452], ["O", "4a", 0.3546, 0.104, 0.0572], ["O", "4a", 0.3581, 0.365, 0.6666], ["O", "4a", 0.3708, 0.3606, 0.1742], ["O", "4a", 0.483, 0.2707, 0.8084]], "relaxed_in": "r²SCAN", "starting_structure": "a calculated one, made by putting other elements into a structure from the Materials Project or the Crystallography Open Database and relaxing it with the learned potential PET-OMat"}, "ground_state": {"method": "r²SCAN", "program": "dft", "energy_above_hull_meV_per_atom": 5}, "notes_on_the_results": {"notes": ["By their coarse meshes of k-points, the list's energies can be several meV off.", "The runs in the list of orders had another structure, spin state or filling of the orbitals than the ground state, so their energies don't measure the coupling of its spins.", "The polarisation is averaged over about 0.1 eV, and is negative since it favours the minority spin.", "The crystal's relaxation began in space group I-43d with 20 atoms in the primitive cell, and didn't keep that symmetry.", "The magnetic order is undecided, since the lowest states are too close to rank with confidence. One of them has opposed spins and no net moment, and the values are for another.", "This is the lowest state found from nine collinear starts. The list's distances and energies, per O, are from rougher runs with fewer k-points, on the structure to which parallel spins first relaxed. With the two compared states relaxed and with the full k-points, the best other state lies 3.2 meV per O higher. The list leaves out further states, from +11.3 up.", "Parallel spins gain 31 meV per O by a distortion that changes the crystal's symmetry, to which an opposed order led, and the comparison allows for that.", "It is a half-metal, with its gap in the majority spin. The crystal's O₂ or O₃ groups have unpaired electrons, which r²SCAN spreads into a band. The superoxides of K, Rb and Cs are really insulators (Kováčik et al., 2012, arXiv:1206.1423), and this crystal may well be one too."]}}